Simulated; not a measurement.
{"material": "amorphous Y₀.₅Zr₀.₅O₁.₂₇N₀.₃₂ on GaN", "family": "amorphous insulators on GaN and silicon carbide", "design": {"channel": "GaN", "host": "Zr", "guest": "Y", "share": 0.5, "nitrogen": 0.2}, "what": "one periodic stack of amorphous Y₀.₅Zr₀.₅O₁.₂₇N₀.₃₂ and GaN(0001), with two interfaces", "formula": "Ga120Y21Zr21H18N135O60", "method": "Quenched from the melt with the learned potential PET-MAD, and partly relaxed in r²SCAN with the channel's inner planes held. The barriers use this stack's line-up, HSE06 edges for the channel, and dielectric-dependent PBE0 edges for the vibrating glass. The channel is two mirrored halves, whose backs are capped with hydrogen and face each other across a gap.", "check_against_measurements": {"summary": "Barriers for holes were compared with 18 photoemission values from three groups, mostly of simple oxides on GaN. A change of insulator within one group's values was 0.63 eV off, against 1.03 eV for predicting no change, but among the metal oxides alone it was hardly better than predicting no change. Barriers for electrons failed the same check (1.6 eV off, no better than no change), and oxynitrides, the interface's own dipole and the other properties are unchecked.", "properties": {"barrier for holes": {"bar": "missed, with an error in a change of 0.63 eV, where 0.5 was allowed and predicting no change gives 1.03", "least_change_taken_as_resolved": "0.65 eV"}}, "failed": {"barrier for electrons": "an error in a change of 1.63 eV, against a bar of 0.50 and 1.60 for predicting no change"}}, "known_limit": "Against 12 measured cases on GaN and SiC, ten of this method's conduction edges were within about 0.8 eV, as often high as low. MgO's was about 3 eV too low, and that of an oxide of Al and Ti 1.5 eV too high. So a change in the barrier for electrons between insulators was no better than predicting none.", "caveats": ["By our own rule, a cell is partly crystallised if its cations' strongest Bragg peak is over half a perfect crystal's. Glassy ones have 0.15 to 0.4 of it, and some lie between.", "The hybrid's gaps of these glasses can miss those of real films by about 2 eV either way. Silica's is 9.9 eV against a measured 8.9 (Afanas'ev and Stesmans, 2000), and MgO's barriers on GaN are 2.3 eV for holes and 0.1 for electrons, against a measured 1.2 and 2.8 (Supardan and colleagues, 2019)."], "against_photoemission": "This very pair wasn't compared. In the check's ZrO₂ on GaN, the insulator's conduction edge over the channel's valence edge is 0.32 eV below one group's measured value, and the barrier for holes is 0.75 eV above one group's measured value. Nitrogen moves the valence edge, and this design may miss by another amount.", "quench_ps": 13.8, "partly_crystallised": false, "strongest_bragg_peak_of_the_cations": 0.233, "barriers_ev": {"electrons": 1.6, "holes": -0.252}, "r2scan_gap_at_one_k_point_ev": 1.174, "largest_force_left_ev_angstrom": 0.109, "structure_from_learned_potential": {"lattice_angstrom": [[9.567, 5.524, 0.0], [-9.567, 5.524, 0.0], [0.0, 0.0, 46.847]], "sites_fractional": [["Ga", 0.9918, 0.4985, 0.5904], ["Ga", 0.1578, 0.8266, 0.6039], ["Ga", 0.9965, 0.9996, 0.5995], ["Ga", 0.1635, 0.3474, 0.6002], ["Ga", 0.3345, 0.6664, 0.5911], ["Ga", 0.3267, 0.1722, 0.5987], ["Ga", 0.4991, 0.4996, 0.5997], ["Ga", 0.6655, 0.8376, 0.6007], ["Ga", 0.4946, 0.0039, 0.599], ["Ga", 0.6621, 0.3322, 0.6002], ["Ga", 0.8254, 0.6674, 0.5984], ["Ga", 0.8255, 0.1658, 0.5986], ["N", 0.1643, 0.6657, 0.5857], ["N", 0.3211, 0.9974, 0.5866], ["N", 0.1586, 0.1744, 0.5864], ["N", 0.3344, 0.5002, 0.5839], ["N", 0.4982, 0.8365, 0.585], ["N", 0.4977, 0.3331, 0.585], ["N", 0.6606, 0.6701, 0.5854], ["N", 0.8305, 0.0015, 0.5854], ["N", 0.662, 0.1676, 0.5847], ["N", 0.8277, 0.5019, 0.5842], ["N", 0.9978, 0.8316, 0.5861], ["N", 0.994, 0.3327, 0.5845], ["Ga", 0.1668, 0.6691, 0.5421], ["Ga", 0.3313, 0.9997, 0.5446], ["Ga", 0.1654, 0.1672, 0.5442], ["Ga", 0.334, 0.4978, 0.5424], ["Ga", 0.5028, 0.8362, 0.5428], ["Ga", 0.4997, 0.3329, 0.5437], ["Ga", 0.6653, 0.6674, 0.5438], ["Ga", 0.8332, 0.9998, 0.5438], ["Ga", 0.6662, 0.1672, 0.5435], ["Ga", 0.8297, 0.4999, 0.5423], ["Ga", 0.0004, 0.8334, 0.5443], ["Ga", 0.9995, 0.3307, 0.5425], ["N", 0.0, 0.5, 0.5298], ["N", 0.1667, 0.8333, 0.5298], ["N", 0.0, 0.0, 0.5298], ["N", 0.1667, 0.3333, 0.5298], ["N", 0.3333, 0.6667, 0.5298], ["N", 0.3333, 0.1667, 0.5298], ["N", 0.5, 0.5, 0.5298], ["N", 0.6667, 0.8333, 0.5298], ["N", 0.5, 0.0, 0.5298], ["N", 0.6667, 0.3333, 0.5298], ["N", 0.8333, 0.6667, 0.5298], ["N", 0.8333, 0.1667, 0.5298], ["Ga", 0.0, 0.5, 0.488], ["Ga", 0.1667, 0.8333, 0.488], ["Ga", 0.0, 0.0, 0.488], ["Ga", 0.1667, 0.3333, 0.488], ["Ga", 0.3333, 0.6667, 0.488], ["Ga", 0.3333, 0.1667, 0.488], ["Ga", 0.5, 0.5, 0.488], ["Ga", 0.6667, 0.8333, 0.488], ["Ga", 0.5, 0.0, 0.488], ["Ga", 0.6667, 0.3333, 0.488], ["Ga", 0.8333, 0.6667, 0.488], ["Ga", 0.8333, 0.1667, 0.488], ["N", 0.1667, 0.6667, 0.4744], ["N", 0.3333, 1.0, 0.4744], ["N", 0.1667, 0.1667, 0.4744], ["N", 0.3333, 0.5, 0.4744], ["N", 0.5, 0.8333, 0.4744], ["N", 0.5, 0.3333, 0.4744], ["N", 0.6667, 0.6667, 0.4744], ["N", 0.8333, 1.0, 0.4744], ["N", 0.6667, 0.1667, 0.4744], ["N", 0.8333, 0.5, 0.4744], ["N", 0.0, 0.8333, 0.4744], ["N", 1.0, 0.3333, 0.4744], ["Ga", 0.1667, 0.6667, 0.4326], ["Ga", 0.3333, 1.0, 0.4326], ["Ga", 0.1667, 0.1667, 0.4326], ["Ga", 0.3333, 0.5, 0.4326], ["Ga", 0.5, 0.8333, 0.4326], ["Ga", 0.5, 0.3333, 0.4326], ["Ga", 0.6667, 0.6667, 0.4326], ["Ga", 0.8333, 1.0, 0.4326], ["Ga", 0.6667, 0.1667, 0.4326], ["Ga", 0.8333, 0.5, 0.4326], ["Ga", 0.0, 0.8333, 0.4326], ["Ga", 1.0, 0.3333, 0.4326], ["N", 0.0, 0.5, 0.4189], ["N", 0.1667, 0.8333, 0.4189], ["N", 0.0, 0.0, 0.4189], ["N", 0.1667, 0.3333, 0.4189], ["N", 0.3333, 0.6667, 0.4189], ["N", 0.3333, 0.1667, 0.4189], ["N", 0.5, 0.5, 0.4189], ["N", 0.6667, 0.8333, 0.4189], ["N", 0.5, 0.0, 0.4189], ["N", 0.6667, 0.3333, 0.4189], ["N", 0.8333, 0.6667, 0.4189], ["N", 0.8333, 0.1667, 0.4189], ["Ga", 0.0, 0.5, 0.3772], ["Ga", 0.1667, 0.8333, 0.3772], ["Ga", 0.0, 0.0, 0.3772], ["Ga", 0.1667, 0.3333, 0.3772], ["Ga", 0.3333, 0.6667, 0.3772], ["Ga", 0.3333, 0.1667, 0.3772], ["Ga", 0.5, 0.5, 0.3772], ["Ga", 0.6667, 0.8333, 0.3772], ["Ga", 0.5, 0.0, 0.3772], ["Ga", 0.6667, 0.3333, 0.3772], ["Ga", 0.8333, 0.6667, 0.3772], ["Ga", 0.8333, 0.1667, 0.3772], ["N", 0.1667, 0.6667, 0.3635], ["N", 0.3333, 1.0, 0.3635], ["N", 0.1667, 0.1667, 0.3635], ["N", 0.3333, 0.5, 0.3635], ["N", 0.5, 0.8333, 0.3635], ["N", 0.5, 0.3333, 0.3635], ["N", 0.6667, 0.6667, 0.3635], ["N", 0.8333, 1.0, 0.3635], ["N", 0.6667, 0.1667, 0.3635], ["N", 0.8333, 0.5, 0.3635], ["N", 0.0, 0.8333, 0.3635], ["N", 1.0, 0.3333, 0.3635], ["H", 0.3333, 1.0, 0.3417], ["H", 0.1667, 0.1667, 0.3417], ["H", 0.3333, 0.5, 0.3417], ["H", 0.5, 0.8333, 0.3417], ["H", 0.6667, 0.6667, 0.3417], ["H", 0.6667, 0.1667, 0.3417], ["H", 0.8333, 0.5, 0.3417], ["H", 0.0, 0.8333, 0.3417], ["H", 1.0, 0.3333, 0.3417], ["Ga", 0.0052, 0.5022, 0.0006], ["Ga", 0.1717, 0.8311, 0.9971], ["Ga", 0.0086, 0.9983, 0.9973], ["Ga", 0.1666, 0.3323, 0.9979], ["Ga", 0.3451, 0.6673, 0.9967], ["Ga", 0.3374, 0.1662, 0.007], ["Ga", 0.4992, 0.4934, 0.0011], ["Ga", 0.6709, 0.8308, 0.0095], ["Ga", 0.5076, 0.0009, 0.9986], ["Ga", 0.674, 0.3351, 0.9986], ["Ga", 0.8369, 0.6713, 0.9988], ["Ga", 0.8337, 0.1608, 0.9997], ["N", 0.1787, 0.6694, 0.0124], ["N", 0.3386, 0.9982, 0.0128], ["N", 0.1697, 0.1674, 0.0133], ["N", 0.3332, 0.4973, 0.013], ["N", 0.504, 0.8349, 0.0141], ["N", 0.506, 0.3308, 0.0149], ["N", 0.6651, 0.6606, 0.0152], ["N", 0.8419, 0.998, 0.0138], ["N", 0.6706, 0.1666, 0.0136], ["N", 0.8374, 0.504, 0.0135], ["N", 0.0071, 0.8341, 0.0129], ["N", 0.9998, 0.3294, 0.0129], ["Ga", 0.1687, 0.6675, 0.0544], ["Ga", 0.3334, 0.9975, 0.0556], ["Ga", 0.1654, 0.1671, 0.0557], ["Ga", 0.3326, 0.5, 0.0547], ["Ga", 0.4977, 0.833, 0.0562], ["Ga", 0.5025, 0.3342, 0.0565], ["Ga", 0.6669, 0.6637, 0.0569], ["Ga", 0.837, 0.0024, 0.0562], ["Ga", 0.6671, 0.1671, 0.055], ["Ga", 0.8339, 0.5006, 0.055], ["Ga", 0.0012, 0.8334, 0.0545], ["Ga", 0.0002, 0.3333, 0.0549], ["N", 0.0, 0.5, 0.0691], ["N", 0.1667, 0.8333, 0.0691], ["N", 0.0, 0.0, 0.0691], ["N", 0.1667, 0.3333, 0.0691], ["N", 0.3333, 0.6667, 0.0691], ["N", 0.3333, 0.1667, 0.0691], ["N", 0.5, 0.5, 0.0691], ["N", 0.6667, 0.8333, 0.0691], ["N", 0.5, 0.0, 0.0691], ["N", 0.6667, 0.3333, 0.0691], ["N", 0.8333, 0.6667, 0.0691], ["N", 0.8333, 0.1667, 0.0691], ["Ga", 0.0, 0.5, 0.1109], ["Ga", 0.1667, 0.8333, 0.1109], ["Ga", 0.0, 0.0, 0.1109], ["Ga", 0.1667, 0.3333, 0.1109], ["Ga", 0.3333, 0.6667, 0.1109], ["Ga", 0.3333, 0.1667, 0.1109], ["Ga", 0.5, 0.5, 0.1109], ["Ga", 0.6667, 0.8333, 0.1109], ["Ga", 0.5, 0.0, 0.1109], ["Ga", 0.6667, 0.3333, 0.1109], ["Ga", 0.8333, 0.6667, 0.1109], ["Ga", 0.8333, 0.1667, 0.1109], ["N", 0.1667, 0.6667, 0.1245], ["N", 0.3333, 1.0, 0.1245], ["N", 0.1667, 0.1667, 0.1245], ["N", 0.3333, 0.5, 0.1245], ["N", 0.5, 0.8333, 0.1245], ["N", 0.5, 0.3333, 0.1245], ["N", 0.6667, 0.6667, 0.1245], ["N", 0.8333, 1.0, 0.1245], ["N", 0.6667, 0.1667, 0.1245], ["N", 0.8333, 0.5, 0.1245], ["N", 0.0, 0.8333, 0.1245], ["N", 1.0, 0.3333, 0.1245], ["Ga", 0.1667, 0.6667, 0.1663], ["Ga", 0.3333, 1.0, 0.1663], ["Ga", 0.1667, 0.1667, 0.1663], ["Ga", 0.3333, 0.5, 0.1663], ["Ga", 0.5, 0.8333, 0.1663], ["Ga", 0.5, 0.3333, 0.1663], ["Ga", 0.6667, 0.6667, 0.1663], ["Ga", 0.8333, 1.0, 0.1663], ["Ga", 0.6667, 0.1667, 0.1663], ["Ga", 0.8333, 0.5, 0.1663], ["Ga", 0.0, 0.8333, 0.1663], ["Ga", 1.0, 0.3333, 0.1663], ["N", 0.0, 0.5, 0.18], ["N", 0.1667, 0.8333, 0.18], ["N", 0.0, 0.0, 0.18], ["N", 0.1667, 0.3333, 0.18], ["N", 0.3333, 0.6667, 0.18], ["N", 0.3333, 0.1667, 0.18], ["N", 0.5, 0.5, 0.18], ["N", 0.6667, 0.8333, 0.18], ["N", 0.5, 0.0, 0.18], ["N", 0.6667, 0.3333, 0.18], ["N", 0.8333, 0.6667, 0.18], ["N", 0.8333, 0.1667, 0.18], ["Ga", 0.0, 0.5, 0.2218], ["Ga", 0.1667, 0.8333, 0.2218], ["Ga", 0.0, 0.0, 0.2218], ["Ga", 0.1667, 0.3333, 0.2218], ["Ga", 0.3333, 0.6667, 0.2218], ["Ga", 0.3333, 0.1667, 0.2218], ["Ga", 0.5, 0.5, 0.2218], ["Ga", 0.6667, 0.8333, 0.2218], ["Ga", 0.5, 0.0, 0.2218], ["Ga", 0.6667, 0.3333, 0.2218], ["Ga", 0.8333, 0.6667, 0.2218], ["Ga", 0.8333, 0.1667, 0.2218], ["N", 0.1667, 0.6667, 0.2354], ["N", 0.3333, 1.0, 0.2354], ["N", 0.1667, 0.1667, 0.2354], ["N", 0.3333, 0.5, 0.2354], ["N", 0.5, 0.8333, 0.2354], ["N", 0.5, 0.3333, 0.2354], ["N", 0.6667, 0.6667, 0.2354], ["N", 0.8333, 1.0, 0.2354], ["N", 0.6667, 0.1667, 0.2354], ["N", 0.8333, 0.5, 0.2354], ["N", 0.0, 0.8333, 0.2354], ["N", 1.0, 0.3333, 0.2354], ["H", 0.3333, 1.0, 0.2572], ["H", 0.1667, 0.1667, 0.2572], ["H", 0.3333, 0.5, 0.2572], ["H", 0.5, 0.8333, 0.2572], ["H", 0.6667, 0.6667, 0.2572], ["H", 0.6667, 0.1667, 0.2572], ["H", 0.8333, 0.5, 0.2572], ["H", 0.0, 0.8333, 0.2572], ["H", 1.0, 0.3333, 0.2572], ["Zr", 0.9992, 0.1002, 0.7931], ["O", 0.0354, 0.1758, 0.8808], ["O", 0.5165, 0.1112, 0.9108], ["N", 0.6881, 0.3548, 0.6395], ["Y", 0.2721, 0.7324, 0.7733], ["Zr", 0.2395, 0.3458, 0.7612], ["O", 0.7585, 0.0636, 0.8647], ["O", 0.4961, 0.4587, 0.9628], ["Zr", 0.6098, 0.8355, 0.7739], ["N", 0.9549, 0.4489, 0.6861], ["N", 0.7068, 0.8024, 0.8495], ["O", 0.6398, 0.3204, 0.6955], ["O", 0.632, 0.701, 0.7393], ["N", 0.4642, 0.816, 0.7428], ["Y", 0.9882, 0.1606, 0.9315], ["O", 0.27, 0.5318, 0.7768], ["O", 0.8036, 0.6102, 0.6942], ["O", 0.4713, 0.4405, 0.6926], ["N", 0.4874, 0.002, 0.6384], ["Y", 0.3479, 0.8864, 0.9245], ["O", 0.8758, 0.285, 0.9153], ["O", 0.2331, 0.9966, 0.9042], ["O", 0.9135, 0.2044, 0.8093], ["O", 0.4152, 0.6503, 0.8606], ["O", 0.4597, 0.791, 0.8035], ["O", 0.4577, 0.4221, 0.8361], ["N", 0.2206, 0.2402, 0.7992], ["Y", 0.315, 0.0103, 0.6588], ["N", 0.0421, 0.1987, 0.6802], ["Y", 0.2348, 0.9209, 0.727], ["Zr", 0.1619, 0.9095, 0.8617], ["O", 0.3239, 0.1264, 0.8541], ["O", 0.6647, 0.8688, 0.6395], ["N", 0.6787, 0.3376, 0.9582], ["Zr", 0.6822, 0.1822, 0.9379], ["O", 0.8396, 0.9417, 0.9151], ["O", 0.1849, 0.4338, 0.6361], ["Y", 0.6335, 0.8215, 0.9368], ["O", 0.1769, 0.4426, 0.8432], ["O", 0.5396, 0.1712, 0.8109], ["O", 0.5195, 0.8525, 0.9055], ["O", 0.7501, 0.5733, 0.8448], ["O", 0.6041, 0.6519, 0.7949], ["Zr", 0.8729, 0.045, 0.6651], ["Y", 0.4307, 0.6173, 0.7141], ["Y", 0.9483, 0.791, 0.6659], ["O", 0.3379, 0.3299, 0.8988], ["N", 0.7036, 0.072, 0.6916], ["Y", 0.7653, 0.2607, 0.7888], ["O", 0.6881, 0.0475, 0.7647], ["O", 0.2291, 0.4358, 0.7179], ["O", 0.592, 0.3552, 0.8785], ["N", 0.8097, 0.6994, 0.9602], ["O", 0.8362, 0.1826, 0.6378], ["O", 0.8078, 0.1162, 0.9609], ["Y", 0.9215, 0.2788, 0.8568], ["O", 0.1305, 0.68, 0.7338], ["Zr", 0.6295, 0.5305, 0.7673], ["Zr", 0.5369, 0.9013, 0.6655], ["Zr", 0.7702, 0.2784, 0.6681], ["N", 0.4393, 0.3634, 0.7533], ["Zr", 0.0093, 0.4997, 0.922], ["O", 0.6841, 0.4261, 0.792], ["O", 0.1305, 0.7069, 0.9035], ["Zr", 0.4048, 0.1948, 0.8938], ["O", 0.8426, 0.8924, 0.7739], ["O", 0.2924, 0.1288, 0.6978], ["O", 0.4715, 0.126, 0.7432], ["O", 0.9718, 0.9687, 0.6385], ["N", 0.1423, 0.7868, 0.6446], ["Zr", 0.878, 0.963, 0.8714], ["Y", 0.5484, 0.8882, 0.8588], ["O", 0.0285, 0.846, 0.7127], ["Zr", 0.4641, 0.2756, 0.7161], ["Y", 0.9985, 0.2897, 0.7175], ["Y", 0.8383, 0.7712, 0.8188], ["O", 0.1613, 0.3276, 0.9585], ["O", 0.9967, 0.4888, 0.8738], ["Y", 0.1594, 0.5901, 0.662], ["O", 0.3198, 0.8419, 0.8637], ["N", 0.0186, 0.991, 0.8322], ["Y", 0.365, 0.1419, 0.7871], ["O", 0.4886, 0.4812, 0.6384], ["O", 0.8512, 0.5548, 0.9132], ["Zr", 0.2158, 0.619, 0.8709], ["O", 0.1844, 0.8467, 0.9582], ["O", 0.5871, 0.6159, 0.9163], ["N", 0.9654, 0.8208, 0.8817], ["O", 0.4044, 0.947, 0.6964], ["Zr", 0.6158, 0.3505, 0.8357], ["O", 0.3032, 0.1786, 0.6376], ["O", 0.5234, 0.9944, 0.9595], ["Zr", 0.849, 0.814, 0.7312], ["Y", 0.5779, 0.5866, 0.8703], ["Zr", 0.6474, 0.4876, 0.663], ["Y", 0.0105, 0.8413, 0.9315], ["Zr", 0.6855, 0.5231, 0.9404], ["O", 0.7911, 0.6477, 0.637], ["Y", 0.3459, 0.4787, 0.9342], ["O", 0.0213, 0.5168, 0.9624], ["O", 0.4106, 0.6819, 0.9594], ["O", 0.0318, 0.018, 0.9586], ["Zr", 0.9131, 0.6185, 0.871], ["Zr", 0.9263, 0.5493, 0.7225], ["O", 0.8204, 0.8762, 0.6929], ["Y", 0.3823, 0.5554, 0.8174], ["O", 0.3817, 0.6926, 0.6753], ["O", 0.7919, 0.3438, 0.8334], ["N", 0.0483, 0.1837, 0.7522], ["O", 0.062, 0.7222, 0.8397], ["Y", 0.2135, 0.252, 0.8495], ["O", 0.2463, 0.9234, 0.7733], ["O", 0.8737, 0.379, 0.7465], ["Y", 0.2655, 0.3181, 0.6655], ["O", 0.83, 0.6346, 0.7507], ["O", 0.2009, 0.5173, 0.9081], ["Zr", 0.5716, 0.0246, 0.728]]}, "structure_after_r2scan": {"lattice_angstrom": [[9.567, 5.524, 0.0], [-9.567, 5.524, 0.0], [0.0, 0.0, 46.847]], "sites_fractional": [["Ga", 0.9917, 0.4983, 0.5917], ["Ga", 0.1572, 0.8263, 0.6039], ["Ga", 0.9958, 0.9997, 0.5994], ["Ga", 0.1632, 0.3472, 0.6005], ["Ga", 0.3336, 0.6654, 0.5923], ["Ga", 0.326, 0.1734, 0.5989], ["Ga", 0.499, 0.5001, 0.5999], ["Ga", 0.6647, 0.8372, 0.6006], ["Ga", 0.4945, 0.0044, 0.5993], ["Ga", 0.661, 0.3318, 0.6005], ["Ga", 0.8251, 0.6674, 0.5984], ["Ga", 0.8254, 0.1658, 0.5985], ["N", 0.164, 0.6655, 0.5856], ["N", 0.321, 0.9986, 0.5866], ["N", 0.1578, 0.1745, 0.5862], ["N", 0.3337, 0.5, 0.5841], ["N", 0.497, 0.836, 0.5851], ["N", 0.4971, 0.3337, 0.5849], ["N", 0.6605, 0.6703, 0.5852], ["N", 0.8298, 0.0014, 0.5852], ["N", 0.6621, 0.1681, 0.5846], ["N", 0.8277, 0.5018, 0.5844], ["N", 0.9972, 0.8318, 0.5859], ["N", 0.994, 0.3331, 0.5845], ["Ga", 0.1667, 0.6689, 0.5425], ["Ga", 0.3311, 0.9999, 0.5448], ["Ga", 0.1652, 0.1674, 0.5444], ["Ga", 0.334, 0.498, 0.5427], ["Ga", 0.5023, 0.8359, 0.5432], ["Ga", 0.4997, 0.333, 0.5439], ["Ga", 0.6653, 0.6674, 0.5439], ["Ga", 0.8331, 0.9998, 0.5439], ["Ga", 0.6661, 0.1673, 0.5437], ["Ga", 0.83, 0.4999, 0.5427], ["Ga", 0.0003, 0.8334, 0.5444], ["Ga", 0.9995, 0.3311, 0.5428], ["N", 0.0, 0.5, 0.5298], ["N", 0.1667, 0.8333, 0.5298], ["N", 0.0, 0.0, 0.5298], ["N", 0.1667, 0.3333, 0.5298], ["N", 0.3333, 0.6667, 0.5298], ["N", 0.3333, 0.1667, 0.5298], ["N", 0.5, 0.5, 0.5298], ["N", 0.6667, 0.8333, 0.5298], ["N", 0.5, 0.0, 0.5298], ["N", 0.6667, 0.3333, 0.5298], ["N", 0.8333, 0.6667, 0.5298], ["N", 0.8333, 0.1667, 0.5298], ["Ga", 0.0, 0.5, 0.488], ["Ga", 0.1667, 0.8333, 0.488], ["Ga", 0.0, 0.0, 0.488], ["Ga", 0.1667, 0.3333, 0.488], ["Ga", 0.3333, 0.6667, 0.488], ["Ga", 0.3333, 0.1667, 0.488], ["Ga", 0.5, 0.5, 0.488], ["Ga", 0.6667, 0.8333, 0.488], ["Ga", 0.5, 0.0, 0.488], ["Ga", 0.6667, 0.3333, 0.488], ["Ga", 0.8333, 0.6667, 0.488], ["Ga", 0.8333, 0.1667, 0.488], ["N", 0.1667, 0.6667, 0.4744], ["N", 0.3333, 1.0, 0.4744], ["N", 0.1667, 0.1667, 0.4744], ["N", 0.3333, 0.5, 0.4744], ["N", 0.5, 0.8333, 0.4744], ["N", 0.5, 0.3333, 0.4744], ["N", 0.6667, 0.6667, 0.4744], ["N", 0.8333, 1.0, 0.4744], ["N", 0.6667, 0.1667, 0.4744], ["N", 0.8333, 0.5, 0.4744], ["N", 0.0, 0.8333, 0.4744], ["N", 1.0, 0.3333, 0.4744], ["Ga", 0.1667, 0.6667, 0.4326], ["Ga", 0.3333, 1.0, 0.4326], ["Ga", 0.1667, 0.1667, 0.4326], ["Ga", 0.3333, 0.5, 0.4326], ["Ga", 0.5, 0.8333, 0.4326], ["Ga", 0.5, 0.3333, 0.4326], ["Ga", 0.6667, 0.6667, 0.4326], ["Ga", 0.8333, 1.0, 0.4326], ["Ga", 0.6667, 0.1667, 0.4326], ["Ga", 0.8333, 0.5, 0.4326], ["Ga", 0.0, 0.8333, 0.4326], ["Ga", 1.0, 0.3333, 0.4326], ["N", 0.0, 0.5, 0.4189], ["N", 0.1667, 0.8333, 0.4189], ["N", 0.0, 0.0, 0.4189], ["N", 0.1667, 0.3333, 0.4189], ["N", 0.3333, 0.6667, 0.4189], ["N", 0.3333, 0.1667, 0.4189], ["N", 0.5, 0.5, 0.4189], ["N", 0.6667, 0.8333, 0.4189], ["N", 0.5, 0.0, 0.4189], ["N", 0.6667, 0.3333, 0.4189], ["N", 0.8333, 0.6667, 0.4189], ["N", 0.8333, 0.1667, 0.4189], ["Ga", 0.0, 0.5, 0.3772], ["Ga", 0.1667, 0.8333, 0.3772], ["Ga", 0.0, 0.0, 0.3772], ["Ga", 0.1667, 0.3333, 0.3772], ["Ga", 0.3333, 0.6667, 0.3772], ["Ga", 0.3333, 0.1667, 0.3772], ["Ga", 0.5, 0.5, 0.3772], ["Ga", 0.6667, 0.8333, 0.3772], ["Ga", 0.5, 0.0, 0.3772], ["Ga", 0.6667, 0.3333, 0.3772], ["Ga", 0.8333, 0.6667, 0.3772], ["Ga", 0.8333, 0.1667, 0.3772], ["N", 0.1667, 0.6667, 0.3635], ["N", 0.3333, 1.0, 0.3635], ["N", 0.1667, 0.1667, 0.3635], ["N", 0.3333, 0.5, 0.3635], ["N", 0.5, 0.8333, 0.3635], ["N", 0.5, 0.3333, 0.3635], ["N", 0.6667, 0.6667, 0.3635], ["N", 0.8333, 1.0, 0.3635], ["N", 0.6667, 0.1667, 0.3635], ["N", 0.8333, 0.5, 0.3635], ["N", 0.0, 0.8333, 0.3635], ["N", 1.0, 0.3333, 0.3635], ["H", 0.3333, 1.0, 0.3417], ["H", 0.1667, 0.1667, 0.3417], ["H", 0.3333, 0.5, 0.3417], ["H", 0.5, 0.8333, 0.3417], ["H", 0.6667, 0.6667, 0.3417], ["H", 0.6667, 0.1667, 0.3417], ["H", 0.8333, 0.5, 0.3417], ["H", 0.0, 0.8333, 0.3417], ["H", 1.0, 0.3333, 0.3417], ["Ga", 0.0052, 0.5017, 0.0005], ["Ga", 0.1716, 0.8296, 0.9974], ["Ga", 0.0104, 0.9979, 0.9977], ["Ga", 0.1675, 0.3324, 0.9979], ["Ga", 0.3466, 0.6684, 0.9969], ["Ga", 0.3377, 0.1665, 0.0065], ["Ga", 0.5, 0.4933, 0.001], ["Ga", 0.6704, 0.8307, 0.0094], ["Ga", 0.506, 0.0018, 0.9997], ["Ga", 0.675, 0.3343, 0.9983], ["Ga", 0.8372, 0.6709, 0.9985], ["Ga", 0.8328, 0.1564, 0.9991], ["N", 0.179, 0.6682, 0.0128], ["N", 0.337, 0.9982, 0.0134], ["N", 0.1707, 0.1683, 0.0136], ["N", 0.3343, 0.4974, 0.013], ["N", 0.5045, 0.8358, 0.0146], ["N", 0.5068, 0.3303, 0.0148], ["N", 0.6655, 0.6609, 0.0152], ["N", 0.8427, 0.9965, 0.0142], ["N", 0.6725, 0.1666, 0.0137], ["N", 0.8377, 0.5037, 0.0135], ["N", 0.0071, 0.8328, 0.0132], ["N", 0.9989, 0.3275, 0.0126], ["Ga", 0.1687, 0.6673, 0.0543], ["Ga", 0.333, 0.9977, 0.0555], ["Ga", 0.1657, 0.1674, 0.0555], ["Ga", 0.3326, 0.4999, 0.0546], ["Ga", 0.4976, 0.8331, 0.0561], ["Ga", 0.5025, 0.334, 0.0562], ["Ga", 0.6669, 0.6636, 0.0566], ["Ga", 0.8371, 0.0024, 0.0561], ["Ga", 0.6677, 0.1674, 0.0549], ["Ga", 0.8339, 0.5007, 0.0547], ["Ga", 0.0011, 0.8331, 0.0544], ["Ga", 0.9999, 0.3328, 0.0545], ["N", 0.0, 0.5, 0.0691], ["N", 0.1667, 0.8333, 0.0691], ["N", 0.0, 0.0, 0.0691], ["N", 0.1667, 0.3333, 0.0691], ["N", 0.3333, 0.6667, 0.0691], ["N", 0.3333, 0.1667, 0.0691], ["N", 0.5, 0.5, 0.0691], ["N", 0.6667, 0.8333, 0.0691], ["N", 0.5, 0.0, 0.0691], ["N", 0.6667, 0.3333, 0.0691], ["N", 0.8333, 0.6667, 0.0691], ["N", 0.8333, 0.1667, 0.0691], ["Ga", 0.0, 0.5, 0.1109], ["Ga", 0.1667, 0.8333, 0.1109], ["Ga", 0.0, 0.0, 0.1109], ["Ga", 0.1667, 0.3333, 0.1109], ["Ga", 0.3333, 0.6667, 0.1109], ["Ga", 0.3333, 0.1667, 0.1109], ["Ga", 0.5, 0.5, 0.1109], ["Ga", 0.6667, 0.8333, 0.1109], ["Ga", 0.5, 0.0, 0.1109], ["Ga", 0.6667, 0.3333, 0.1109], ["Ga", 0.8333, 0.6667, 0.1109], ["Ga", 0.8333, 0.1667, 0.1109], ["N", 0.1667, 0.6667, 0.1245], ["N", 0.3333, 1.0, 0.1245], ["N", 0.1667, 0.1667, 0.1245], ["N", 0.3333, 0.5, 0.1245], ["N", 0.5, 0.8333, 0.1245], ["N", 0.5, 0.3333, 0.1245], ["N", 0.6667, 0.6667, 0.1245], ["N", 0.8333, 1.0, 0.1245], ["N", 0.6667, 0.1667, 0.1245], ["N", 0.8333, 0.5, 0.1245], ["N", 0.0, 0.8333, 0.1245], ["N", 1.0, 0.3333, 0.1245], ["Ga", 0.1667, 0.6667, 0.1663], ["Ga", 0.3333, 1.0, 0.1663], ["Ga", 0.1667, 0.1667, 0.1663], ["Ga", 0.3333, 0.5, 0.1663], ["Ga", 0.5, 0.8333, 0.1663], ["Ga", 0.5, 0.3333, 0.1663], ["Ga", 0.6667, 0.6667, 0.1663], ["Ga", 0.8333, 1.0, 0.1663], ["Ga", 0.6667, 0.1667, 0.1663], ["Ga", 0.8333, 0.5, 0.1663], ["Ga", 0.0, 0.8333, 0.1663], ["Ga", 1.0, 0.3333, 0.1663], ["N", 0.0, 0.5, 0.18], ["N", 0.1667, 0.8333, 0.18], ["N", 0.0, 0.0, 0.18], ["N", 0.1667, 0.3333, 0.18], ["N", 0.3333, 0.6667, 0.18], ["N", 0.3333, 0.1667, 0.18], ["N", 0.5, 0.5, 0.18], ["N", 0.6667, 0.8333, 0.18], ["N", 0.5, 0.0, 0.18], ["N", 0.6667, 0.3333, 0.18], ["N", 0.8333, 0.6667, 0.18], ["N", 0.8333, 0.1667, 0.18], ["Ga", 0.0, 0.5, 0.2218], ["Ga", 0.1667, 0.8333, 0.2218], ["Ga", 0.0, 0.0, 0.2218], ["Ga", 0.1667, 0.3333, 0.2218], ["Ga", 0.3333, 0.6667, 0.2218], ["Ga", 0.3333, 0.1667, 0.2218], ["Ga", 0.5, 0.5, 0.2218], ["Ga", 0.6667, 0.8333, 0.2218], ["Ga", 0.5, 0.0, 0.2218], ["Ga", 0.6667, 0.3333, 0.2218], ["Ga", 0.8333, 0.6667, 0.2218], ["Ga", 0.8333, 0.1667, 0.2218], ["N", 0.1667, 0.6667, 0.2354], ["N", 0.3333, 1.0, 0.2354], ["N", 0.1667, 0.1667, 0.2354], ["N", 0.3333, 0.5, 0.2354], ["N", 0.5, 0.8333, 0.2354], ["N", 0.5, 0.3333, 0.2354], ["N", 0.6667, 0.6667, 0.2354], ["N", 0.8333, 1.0, 0.2354], ["N", 0.6667, 0.1667, 0.2354], ["N", 0.8333, 0.5, 0.2354], ["N", 0.0, 0.8333, 0.2354], ["N", 1.0, 0.3333, 0.2354], ["H", 0.3333, 1.0, 0.2572], ["H", 0.1667, 0.1667, 0.2572], ["H", 0.3333, 0.5, 0.2572], ["H", 0.5, 0.8333, 0.2572], ["H", 0.6667, 0.6667, 0.2572], ["H", 0.6667, 0.1667, 0.2572], ["H", 0.8333, 0.5, 0.2572], ["H", 0.0, 0.8333, 0.2572], ["H", 1.0, 0.3333, 0.2572], ["Zr", 0.9889, 0.0976, 0.7909], ["O", 0.0434, 0.1757, 0.8813], ["O", 0.524, 0.1128, 0.91], ["N", 0.6821, 0.3523, 0.6396], ["Y", 0.2669, 0.7237, 0.7711], ["Zr", 0.2386, 0.3394, 0.7607], ["O", 0.7682, 0.0661, 0.8653], ["O", 0.4984, 0.4583, 0.9631], ["Zr", 0.603, 0.8319, 0.7723], ["N", 0.9507, 0.4459, 0.6849], ["N", 0.7041, 0.7966, 0.8525], ["O", 0.6468, 0.3245, 0.6967], ["O", 0.6261, 0.6958, 0.7391], ["N", 0.4601, 0.8139, 0.7407], ["Y", 0.9952, 0.1592, 0.931], ["O", 0.2631, 0.5234, 0.7757], ["O", 0.8012, 0.6145, 0.6936], ["O", 0.4742, 0.4408, 0.6924], ["N", 0.4888, 0.0066, 0.6384], ["Y", 0.3568, 0.8793, 0.9261], ["O", 0.8812, 0.2805, 0.9189], ["O", 0.2417, 0.9944, 0.9077], ["O", 0.913, 0.2121, 0.8066], ["O", 0.4135, 0.6457, 0.861], ["O", 0.4497, 0.7822, 0.8011], ["O", 0.4525, 0.4165, 0.8354], ["N", 0.2155, 0.2303, 0.7978], ["Y", 0.3146, 0.0131, 0.6584], ["N", 0.0364, 0.1933, 0.6801], ["Y", 0.2313, 0.9171, 0.7259], ["Zr", 0.1827, 0.8952, 0.8677], ["O", 0.3123, 0.1101, 0.856], ["O", 0.6616, 0.8678, 0.639], ["N", 0.6814, 0.3353, 0.9582], ["Zr", 0.6807, 0.1742, 0.9383], ["O", 0.8623, 0.936, 0.9155], ["O", 0.1829, 0.4339, 0.6362], ["Y", 0.6621, 0.8203, 0.9377], ["O", 0.1756, 0.4354, 0.8432], ["O", 0.5378, 0.1758, 0.8096], ["O", 0.5502, 0.8708, 0.9098], ["O", 0.7557, 0.576, 0.8442], ["O", 0.6012, 0.6512, 0.7948], ["Zr", 0.8678, 0.0419, 0.6647], ["Y", 0.431, 0.6137, 0.7124], ["Y", 0.9486, 0.7935, 0.6655], ["O", 0.3463, 0.3309, 0.9015], ["N", 0.7007, 0.0708, 0.6909], ["Y", 0.7633, 0.2638, 0.7874], ["O", 0.6807, 0.0447, 0.7642], ["O", 0.2287, 0.4335, 0.7139], ["O", 0.588, 0.3538, 0.877], ["N", 0.8101, 0.6976, 0.96], ["O", 0.8352, 0.1829, 0.6374], ["O", 0.8001, 0.0945, 0.961], ["Y", 0.9267, 0.2762, 0.8538], ["O", 0.126, 0.676, 0.7307], ["Zr", 0.6282, 0.5309, 0.7666], ["Zr", 0.5346, 0.9012, 0.6652], ["Zr", 0.7657, 0.2749, 0.6679], ["N", 0.4406, 0.359, 0.7533], ["Zr", 0.0055, 0.4951, 0.9222], ["O", 0.6915, 0.4343, 0.7916], ["O", 0.1211, 0.7083, 0.9036], ["Zr", 0.408, 0.1943, 0.8943], ["O", 0.8345, 0.891, 0.7721], ["O", 0.2933, 0.1326, 0.6969], ["O", 0.4635, 0.1195, 0.7425], ["O", 0.9698, 0.9685, 0.638], ["N", 0.142, 0.7865, 0.6444], ["Zr", 0.8877, 0.9639, 0.8703], ["Y", 0.5599, 0.8873, 0.8635], ["O", 0.027, 0.8519, 0.7117], ["Zr", 0.4661, 0.2752, 0.7157], ["Y", 0.9986, 0.2902, 0.7167], ["Y", 0.8207, 0.7717, 0.8185], ["O", 0.1643, 0.3289, 0.9587], ["O", 0.9926, 0.4744, 0.8757], ["Y", 0.1587, 0.5888, 0.6631], ["O", 0.3402, 0.8432, 0.873], ["N", 0.9933, 0.9975, 0.8298], ["Y", 0.3609, 0.1345, 0.7854], ["O", 0.4902, 0.4866, 0.6383], ["O", 0.8454, 0.5477, 0.9116], ["Zr", 0.2123, 0.6134, 0.8704], ["O", 0.1853, 0.841, 0.9589], ["O", 0.5904, 0.613, 0.9165], ["N", 0.9757, 0.8179, 0.8784], ["O", 0.4029, 0.9477, 0.6952], ["Zr", 0.6186, 0.3543, 0.8341], ["O", 0.3003, 0.1802, 0.6374], ["O", 0.5158, 0.0046, 0.961], ["Zr", 0.8441, 0.8105, 0.7299], ["Y", 0.5733, 0.5754, 0.8706], ["Zr", 0.6466, 0.4901, 0.6627], ["Y", 0.0166, 0.8418, 0.9309], ["Zr", 0.6868, 0.5185, 0.9402], ["O", 0.7919, 0.6488, 0.6367], ["Y", 0.3494, 0.4837, 0.9344], ["O", 0.0214, 0.5195, 0.9626], ["O", 0.417, 0.6871, 0.9602], ["O", 0.0388, 0.0182, 0.9595], ["Zr", 0.9186, 0.6131, 0.87], ["Zr", 0.9196, 0.5444, 0.7211], ["O", 0.8121, 0.8724, 0.6918], ["Y", 0.3778, 0.553, 0.8171], ["O", 0.3829, 0.6941, 0.6745], ["O", 0.7928, 0.3443, 0.8332], ["N", 0.0499, 0.183, 0.75], ["O", 0.1028, 0.7035, 0.8449], ["Y", 0.2085, 0.2391, 0.8472], ["O", 0.2414, 0.9138, 0.772], ["O", 0.8708, 0.3776, 0.7457], ["Y", 0.2589, 0.3142, 0.6674], ["O", 0.8276, 0.6327, 0.7494], ["O", 0.2041, 0.5271, 0.9096], ["Zr", 0.5686, 0.0231, 0.7273]]}, "definitions": "The barrier for holes is the channel's valence edge less the insulator's, and that for electrons is the insulator's conduction edge less the channel's. By our own rule, the glass's valence edge passes over one filled level for every 20 anions, which in oxides usually puts it 0.2 to 0.7 eV under the highest, and with nitrogen can put it further. Its conduction edge passes over up to as many empty levels that are spread over fewer than ten atoms.", "run_times": ["r²SCAN and HSE06 on the channel's crystal (4 atoms): 11 s on 16 vCPUs (Intel Xeon).", "melt, quench and vibrations of the glass with PET-MAD, 6 runs (99 atoms): 1,512 to 1,624 s each on 4 vCPUs (AMD EPYC).", "r²SCAN relaxation of the glass in the DFT code, 6 runs (99 atoms): 198 to 818 s each on 16 vCPUs (AMD EPYC, Intel Xeon).", "levels of the glass in the DFT code, once with HSE06 and twice with dielectric-dependent PBE0, 6 runs (99 atoms): 198 to 499 s each on 16 vCPUs (AMD EPYC, Intel Xeon).", "melt and quench of the insulator on the channel with PET-MAD, 10 runs (285 atoms): 1,061 to 1,895 s each on 16 vCPUs (AMD EPYC).", "r²SCAN relaxation of the stack in the DFT code, 10 runs (375 atoms): 337 to 793 s each on 16 vCPUs (AMD EPYC, Intel Xeon)."]}